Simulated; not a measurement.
{"formula": "AgSeF5", "space_group": "Cc", "property": "Seebeck coefficient against doping and temperature", "of": {"carriers": "holes"}, "method": {"name": "Boltzmann equation at a constant relaxation time, on HSE06's bands with spin–orbit coupling, as our own script fitted them to its levels and r²SCAN's", "program": "The DFT code and BoltzTraP2 26.3.1", "known_error": "In our only tests with gaps over 1 eV in r²SCAN, on three oxides and TiCoSb, whose gaps reach 2.2 eV, it fell short of all 14 measured coefficients, typically by a third. Our checks add no k-points between the lines that a note describes, so a value can occasionally be off by several times what they show, above all where many bands cross near an edge, as in a supercell."}, "notes": ["Each mass is that of one parabolic band with as many holes and the same conductivity or Seebeck coefficient.", "The values without an axis are for grains of all orientations side by side. In so low a symmetry the axes are the conductivity's principal ones, which are found anew at each doping and temperature.", "While one sign of carrier conducts, the coefficient depends on how the relaxation time changes with energy, and not on its length. The second set of values has scattering in proportion to the density of states, which in doped crystals missed measurements by more, nearly always falling short, and sometimes had the wrong sign.", "Doping only moves the Fermi level in the static crystal's bands, which is crude at 10²¹ per cm³. Phonon drag and polarons are left out, and whether the crystal can be so doped or so heated isn't calculated.", "The remaining notes are on the crystal's structure and ground state.", "r²SCAN puts Cu's and Ag's filled d levels too high, so such a compound's gap is typically 1 to 2 eV too narrow, and can close."], "caution": "Some of these results are doubtful; see the notes after them.", "structure": {"cell": {"a": 7.794, "b": 6.174, "c": 8.667, "beta": 104.75}, "sites": [["Ag", "4a", 0, 0.0406, 0], ["Se", "4a", 0.0019, 0.4643, 0.7516], ["F", "4a", 0.1029, 0.4163, 0.5998], ["F", "4a", 0.0905, 0.2582, 0.2556], ["F", "4a", 0.2174, 0.3666, 0.8802], ["F", "4a", 0.3134, -0.05, 0.082], ["F", "4a", 0.4385, 0.3338, 0.222]], "relaxed_in": "r²SCAN", "starting_structure": "a calculated one from the Alexandria database"}, "values": {"net_doping_per_cm3": [1e+18, 1e+19, 1e+20, 1e+21], "seebeck_coefficient_microvolt_per_K": {"300 K": [799, 601, 402, 202], "600 K": [833, 635, 436, 235], "900 K": [849, 650, 452, 251]}, "seebeck_coefficient_with_scattering_by_density_of_states_microvolt_per_K": {"300 K": [795, 597, 398, 202], "600 K": [840, 641, 442, 243], "900 K": [855, 656, 458, 257]}, "seebeck_coefficient_by_axis_microvolt_per_K": {"best conducting": {"300 K": [804, 606, 407, 206], "600 K": [832, 634, 435, 234], "900 K": [845, 647, 448, 247]}, "second": {"300 K": [795, 597, 398, 197], "600 K": [835, 637, 438, 238], "900 K": [854, 656, 457, 257]}, "third": {"300 K": [785, 586, 388, 190], "600 K": [833, 634, 436, 236], "900 K": [854, 655, 457, 257]}}, "conductivity_over_relaxation_time_1e18_per_ohm_m_s": {"300 K": [0.0022, 0.022, 0.21, 2.0], "600 K": [0.0016, 0.016, 0.15, 1.5], "900 K": [0.0012, 0.012, 0.12, 1.1]}, "conductivity_over_relaxation_time_by_axis_1e18_per_ohm_m_s": {"best conducting": {"300 K": [0.0038, 0.038, 0.38, 3.7], "600 K": [0.0028, 0.028, 0.28, 2.7], "900 K": [0.0021, 0.021, 0.21, 2.0]}, "second": {"300 K": [0.0017, 0.017, 0.17, 1.6], "600 K": [0.0012, 0.012, 0.12, 1.2], "900 K": [0.00096, 0.0096, 0.096, 0.92]}, "third": {"300 K": [0.00088, 0.0088, 0.088, 0.8], "600 K": [0.0006, 0.006, 0.06, 0.57], "900 K": [0.00047, 0.0047, 0.047, 0.45]}}, "fermi_level_below_the_valence_band_top_eV": {"300 K": [-0.19, -0.13, -0.07, -0.01], "600 K": [-0.42, -0.3, -0.18, -0.06], "900 K": [-0.67, -0.49, -0.31, -0.12]}, "conductivity_mass_in_electron_masses": {"300 K": [13, 13, 13, 14], "600 K": [18, 18, 18, 19], "900 K": [24, 24, 24, 25]}, "seebeck_mass_in_electron_masses": {"300 K": [11, 11, 11, 9.7], "600 K": [6.9, 6.9, 6.9, 6.5], "900 K": [5.2, 5.2, 5.2, 4.9]}, "highest_power_factor_over_relaxation_time_1e10_W_per_m_K2_s": {"300 K": 8.3, "600 K": 8.2, "900 K": 7.1}, "doping_at_that_power_factor_per_cm3": {"300 K": 1e+21, "600 K": 1e+21, "900 K": 1e+21}, "seebeck_coefficient_at_that_power_factor_microvolt_per_K": {"300 K": 202, "600 K": 235, "900 K": 251}, "gap_of_these_bands_eV": 5.42}, "ground_state": {"method": "r²SCAN", "program": "dft", "energy_above_hull_meV_per_atom": 9, "magnetic_order": "none"}, "notes_on_the_results": {"notes": ["The holes are so heavy that they may hop rather than move in bands, which the calculation assumes.", "The bands are r²SCAN's, corrected by a fit to HSE06's own levels at 42 k-points. Near the edges the fit misses a point that is left out of it by about 2 meV, on average.", "The bands have a gap of 5.42 eV, against a gap of 3.93 eV in r²SCAN with spin–orbit coupling.", "Within 0.3 eV of their top, the valence bands have maxima at the zone-boundary point k = (0.5, 0.5, 0) (one valley, in one spin–orbit branch), at the zone-boundary point k = (0.5, 0.5, 0) (2 valleys, in one spin–orbit branch, 0.01 eV lower), at the zone-boundary point k = (1, 0, −0.5) (one valley, in one spin–orbit branch, 0.04 eV lower), at a point near k = (0.83, 0, −0.31) (2 valleys, in one spin–orbit branch, 0.10 eV lower) and further off at other points. Here k is in the reciprocal axes of the conventional cell. Valleys with a barrier of under 15 meV between them count as one. Where the coupling parts the spins, a valley that is named for a point may lie beside it. Where two bands cross, the interpolation can make the crossing look like a valley.", "The sums count the calculated bands' states within 1.2 eV of the band edges, with BoltzTraP2's limit on the Fermi function's argument (fd._FD_XMAX) set to 60. For the second set, our script finds the mean squared velocity at each energy in bins of 0.005 meV, on up to eight randomly shifted k-meshes.", "BoltzTraP2 interpolated the bands from 1,118 k-points that symmetry leaves distinct, and misses further points near the edges by about 1 meV. The crystal's lattice planes lie up to 8.4 Å apart, so each k-point near a band edge was put on a line of 16 across the zone, at right angles to those planes. As a check, the sums were repeated with lines of half as many, and with a Fourier series that is smoother from one line to the next, each time with other random shifts. That changes the given tables of Seebeck coefficients and conductivities by 3% or less, with a coefficient's size taken as at least 86 μV/K and at most 500.", "The highest power factor is sought among the dopings of 10¹⁷ to 10²¹ per cm³ that give the coefficient the carriers' own sign, and leave the Fermi level within 0.5 eV of the gap. At 300, 600 and 900 K it is still rising at one of those limits.", "The remaining notes are on the crystal's structure and ground state.", "The crystal's relaxation moved far from the starting structure.", "The crystal lies 9 meV per atom above another structure of this formula, one built by analogy with a form of TlTeF₅, in space group Pnma."]}, "run_times": {"this_property": ["r²SCAN+SOC single point with band energies, 5 runs (14 atoms, 48 k-points): from 13 s (bands at 4 k-points) to 36 s (bands at 78 k-points) on 16 vCPUs, summing to 2.1 min.", "Gaussian-process model of a hybrid's correction to the bands, 3 runs: 2 s each on 4 vCPUs, summing to 6 s.", "HSE06+SOC single point with band energies, 3 runs (14 atoms, 30 k-points, light settings): from 2.5 min (bands at 9 k-points) to 3.4 min (bands at 12 k-points) on 16 vCPUs (AMD EPYC), summing to 8.7 min.", "r²SCAN+SOC single point with band energies, 9 runs (14 atoms, 48 k-points): from 90 s (bands at 104 k-points) to 2.2 min (bands at 105 k-points) on 16 vCPUs (Intel Xeon), summing to 16 min.", "BoltzTraP2, band interpolation and Boltzmann transport, 3 runs (14 atoms, 28 bands): from 67 s to 80 s (both of those: 1,118 irreducible k-points) on 4 vCPUs (AMD EPYC), summing to 3.6 min.", "BoltzTraP2, band interpolation and search for valleys (14 atoms, 28 bands, 186 irreducible k-points): 4 s on 4 vCPUs (AMD EPYC).", "Together these used 7.3 vCPU-hours."]}}